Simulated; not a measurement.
{"formula": "BaPd2SnS4", "space_group": "I-42m", "property": "orbital make-up of the electronic states", "method": {"name": "r²SCAN, with Löwdin's projections of the states", "program": "our DFT code", "known_error": "In our tests on 61 crystals, our DFT code and VASP agreed within 0.05 eV on a centre and 1 point on a share nine times in ten, but another choice of orbitals often changes a share by 10 to 60% of itself, and typically moves a centre by 0.1 eV, or by 0.3 for an early metal's d and 0.7 for a metal's p."}, "notes": ["Our DFT code projects the states on free atoms' orbitals, made orthogonal by Löwdin's method, and our own script averages over energy, so counts and shares are approximate.", "A shell's centre is the mean energy of the middle 80% of its filled states, over all its element's atoms, and its marks are the means around their 10% and 90% points. Its count includes its share of the bonds, so a formally empty shell has one too.", "Energies are from the Fermi level, and states are counted down to −12 eV, or −17 for Ba 5p, Sn 5s, Sn 5p and S 3p. A shell may have gaps between its marks, so its centre is a mean and needn't be a level. Weight in a distant band can pull a mark far out, and the centre too.", "Densities of states are of both spins, and are converged to about 5%, except beside narrow peaks and in dips. Those at the Fermi level are averaged over about 0.1 eV, so beside a steep edge they take in its tail.", "The rest of the states lies in shells that aren't named, such as most elements' outer s, or in no orbital, as between the atoms. Most metals' empty p shells aren't projected on, so their neighbours' counts and shares take in part of that weight.", "The empty d shell of Ba is projected on for the shares, and not for the counts.", "The d shell of Ba is wide enough to take in part of the neighbours' states, so its weight at the Fermi level can be too high.", "These states are calculated without spin–orbit coupling, which would split Ba 5p and Sn 5p."], "structure": {"cell": {"a": 6.691, "c": 8.183}, "sites": [["Ba", "2a", 0, 0, 0], ["Pd", "4d", 0, 0.5, 0.25], ["Sn", "2b", 0, 0, 0.5], ["S", "8i", 0.2032, 0.2032, 0.311]], "relaxed_in": "r²SCAN", "starting_structure": "a calculated one from the Alexandria database"}, "values": {"filled_shells": {"Ba 5p": {"electrons_per_atom": 6.0, "centre_eV": -12.97, "lower_mark_eV": -14.2, "upper_mark_eV": -12.2}, "Pd 4d": {"electrons_per_atom": 9.2, "centre_eV": -2.45, "lower_mark_eV": -4.9, "upper_mark_eV": -1.2}, "Sn 5s": {"electrons_per_atom": 1.3, "centre_eV": -8.64, "lower_mark_eV": -14.7, "upper_mark_eV": -2.8}, "Sn 5p": {"electrons_per_atom": 2.0, "centre_eV": null, "lower_mark_eV": null, "upper_mark_eV": -2.2}, "S 3p": {"electrons_per_atom": 4.7, "centre_eV": -3.98, "lower_mark_eV": -6.3, "upper_mark_eV": -1.4}}, "states_at_the_fermi_level_per_eV_per_atom": 0.22, "mean_states_per_eV_per_atom_in_ranges_from_the_fermi_level": {"−1.5 to 0 eV": 0.5, "−0.3 to 0 eV": 0.38, "0 to 0.3 eV": 0.18, "0 to 1.5 eV": 0.32}, "shares_at_the_fermi_level_percent": {"Pd 4d": 42, "S 3p": 36, "Sn 5p": 4, "Sn 5s": 4, "Ba 5d": 2, "the rest": 12}, "states_at_the_fermi_level_per_eV_per_atom_of_its_element": {"Ba 5d": 0.041, "Pd 4d": 0.36, "Sn 5s": 0.065, "Sn 5p": 0.068, "S 3p": 0.15}}, "ground_state": {"method": "r²SCAN", "program": "our DFT code", "energy_above_hull_meV_per_atom": 111, "magnetic_order": "none"}, "notes_on_the_results": {"notes": ["Part of Sn 5p lies far down, among the s bands, which pull its lower mark down to −14.1 eV, and can pull its centre too, which comes out at −6.65 eV, so neither is given as a value.", "Within 1.5 eV of the Fermi level the density of states, per eV and atom and averaged over about 0.1 eV, is highest (1.56) at the lower end of that range. Within 1.5 eV of the Fermi level it is lowest (0.070) at −0.90 eV."]}, "run_times": {"this_property": ["Our DFT code, r²SCAN single point with density of states, 2 runs (8 atoms, 8×8×8 k-mesh, 14×14×14 k-mesh for the density of states): 28 to 30 s each on 16 vCPUs (AMD EPYC).", "Of these, the runs added for the analysis of the shells (methods run: r²SCAN) used 8.0 vCPU-minutes.", "Of these, the runs added for the analysis of the Fermi level (methods run: r²SCAN) used 7.5 vCPU-minutes.", "A calculation may also rest on runs that weren't added for it."]}}